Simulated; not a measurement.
{"formula": "Y(SeO3)F", "space_group": "P2_1/m", "property": "electronic permittivity and Born charges", "method": {"name": "HSE06 perturbation theory, with the ions held, on the structure from r²SCAN", "program": "dft", "known_error": "In our tests of HSE06 on 19 crystals without moments, the electronic permittivity was typically 2% from the measured one, and at worst 35% too low."}, "notes": ["The indices and the reflectance, at normal incidence, hold well below the gap and above the vibrations, and the polarisability is by Clausius and Mossotti's relation. A single permittivity is a mean over directions, and the single index and the reflectance follow from the mean electronic permittivity. The principal indices are listed lowest first, and the birefringence is their spread.", "Tensors have x along a and y in the plane of a and b, and a Born tensor is that of the atom at its site's listed position, with a row for each direction of the field. An element's sites are numbered in the structure's order.", "The structure's stability wasn't tested in HSE06.", "The remaining notes are on the crystal's structure and ground state.", "A real form can lie above another if it is made at high pressure or temperature. DFT can also misrank two forms, as r²SCAN puts rutile above anatase, and hcp Co above bcc.", "The gap in r²SCAN is typically 20 to 30% too narrow, by our tests."], "caution": "The crystal's structure or ground state is in some doubt; see the notes after the results.", "structure": {"cell": {"a": 4.387, "b": 7.012, "c": 6.562, "beta": 95.68}, "sites": [["Y", "2e", 0.0401, 0.25, 0.1326], ["Se", "2e", 0.8175, 0.25, 0.6482], ["O", "2e", 0.0781, 0.25, 0.4797], ["O", "4f", 0.0566, 0.5741, 0.1808], ["F", "2e", 0.5396, 0.25, 0.1411]], "relaxed_in": "r²SCAN", "starting_structure": "a calculated one from the Materials Project"}, "values": {"electronic_permittivity": 2.7, "refractive_index": 1.64, "principal_refractive_indices": [1.525, 1.67, 1.732], "birefringence": 0.207, "reflectance_below_the_gap": 0.059, "electronic_polarisability_Å3_per_formula_unit": 8.69, "electronic_permittivity_tensor": [[2.34, 0, -0.1], [0, 2.79, 0], [-0.1, 0, 2.98]], "born_charges_e": [{"site": "Y", "mean": 4.0, "tensor": [[3.46, 0, -0.24], [0, 4.12, 0], [0.08, 0, 4.41]]}, {"site": "Se", "mean": 2.56, "tensor": [[1.77, 0, -0.32], [0, 2.68, 0], [-0.62, 0, 3.23]]}, {"site": "O1", "mean": -1.63, "tensor": [[-1.35, 0, 0.48], [0, -0.86, 0], [1.24, 0, -2.69]]}, {"site": "O2", "mean": -1.79, "tensor": [[-0.77, -0.03, 0.02], [-0.41, -2.58, -0.8], [-0.36, -0.4, -2.03]]}, {"site": "F", "mean": -1.34, "tensor": [[-2.34, 0, 0.03], [0, -0.78, 0], [0.02, 0, -0.9]]}]}, "ground_state": {"method": "r²SCAN", "program": "dft", "energy_above_hull_meV_per_atom": 11, "magnetic_order": "none"}, "notes_on_the_results": {"notes": ["The remaining notes are on the crystal's structure and ground state.", "Another structure of this formula, one from the Materials Project in space group P2_1/c, lies 7 meV per atom below the crystal."]}, "run_times": {"this_property": ["HSE06 single point (12 atoms, 12 k-points): 29 s on 16 vCPUs (Intel Xeon).", "HSE06 DFPT permittivity and Born charges with their ground state, 2 runs (12 atoms): 2.8 min (12 k-points) and 6.0 min (54 k-points) on 16 vCPUs (AMD EPYC).", "Together these used 2.5 vCPU-hours."]}}